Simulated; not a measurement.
{"formula": "YPt6Sb", "space_group": "P4/mmm", "property": "optical response and colour of a metal", "method": {"name": "r²SCAN", "program": "dft", "known_error": "In our tests on 21 metals, its reflectance near 633 nm missed the measured one by 4 percentage points in the median, but by 19 to 28 in copper, TiN and AuAl₂, and in an earlier test by 38 in VN."}, "notes": ["The spectrum is that of independent particles, without local fields or spin–orbit coupling. The free electrons' damping isn't calculated, but taken as 0.1 eV. The transitions between bands are smeared by 0.1 eV, and their lifetimes, which would smooth peaks and dips, are left out.", "A reflectance is a flat surface's at normal incidence, and the colour is that of its mirror reflection in daylight. They and ε are means over polarisations. The film is free-standing and has that mean ε, and the sunlight is AM1.5G. The sphere is far smaller than the wavelength, and a value for a range is a mean over photon energy. The dip is the lowest clear local minimum from 390 to 750 nm, and its place is only rough.", "The lowest plasmon is taken as the first energy at which ε₁ rises through zero with an ε₂ under 2, or under 5 if that zero is sharp. The strongest peak of energy loss can lie far higher. Over 8 eV ε₁ often grazes zero, so the plasmon can be many eV wide, and another zero could have counted. Its energy hasn't been tested against measurement."], "values": {"unscreened_plasma_energy_of_free_electrons_eV": 2.72, "polarisation_of_plasmon_and_onset": "none, as they are those of the mean ε", "lowest_plasmon_eV": 13.26, "interband_onset_eV": null, "reflectance_percent": {"450 nm": 58, "550 nm": 53, "633 nm": 55, "650 nm": 54}, "permittivity_at_633_nm": {"ε1": 12, "ε2": 28}, "dip_in_reflectance": {"wavelength_nm": 690, "reflectance_percent": 53}, "interband_ε2": {"0.5 eV": 21, "0.75 eV": 28, "1 eV": 35, "1.25 eV": 37, "1.5 eV": 35, "2 eV": 28, "3 eV": 18, "5 eV": 9.5}, "colour_CIELAB": {"L*": 79, "a*": 1, "b*": -3, "C*": 3}, "sunlight_absorbed_by_an_opaque_piece_percent": 44, "daylight_through_a_10_nm_film_percent": 16, "width_of_hyperbolic_range_eV": 0.0, "absorption_of_a_small_sphere_in_water_um2_per_um3": {"400 to 700 nm": 9.9, "700 to 1350 nm": 3.3}, "mean_interband_ε2_from_800_to_2500_nm": 32}, "structure": {"cell": {"a": 4.066, "c": 8.167}, "sites": [["Y", "1a", 0, 0, 0], ["Pt", "1c", 0.5, 0.5, 0], ["Pt", "1d", 0.5, 0.5, 0.5], ["Pt", "4i", 0, 0.5, 0.255], ["Sb", "1b", 0, 0, 0.5]], "relaxed_in": "r²SCAN", "starting_structure": "a calculated one from the Alexandria database"}, "ground_state": {"method": "r²SCAN", "program": "dft", "energy_above_hull_meV_per_atom": 67, "magnetic_order": "none"}, "notes_on_the_results": {"notes": ["The mean ε₁ first rises through zero at 0.36 eV, but with an ε₂ of 27 that is too damped to count as a plasmon. The lowest zero that is sharp, or has little loss, is the plasmon at 13.26 eV.", "Up to 8 eV, the mean ε₂ of the transitions between bands has a local peak of 37 at 1.3 eV. It is already over 1 at 0.3 eV, the lowest energy that is looked at, so no onset is given. A clear window, in which it stays under 1 just above the plasmon, is looked for only where the plasmon lies under 5 eV.", "The absorption of a small sphere of it in water has no strong, clear peak between 0.5 and 5 eV, but rises to 49 μm² per μm³ by 5 eV. The sphere's plasmon needs ε₁ near −3.5 and a small ε₂.", "From 4.75 eV to 5.43 eV, ε₁ is negative for one polarisation and positive for another, and that is the widest of several such stretches. But to count as hyperbolic it has to be larger in size than ε₂ in both, and no such range is 0.05 eV wide. Within that stretch it comes nearest at 5.28 eV, where ε is −1.1 + 9.4i across c and 1.8 + 10i along c."]}, "run_times": {"this_property": ["r²SCAN single point with independent-particle optics (8 atoms, 432 k-points, 145 bands, k·p interpolation between the k-points): 1.9 min on 4 vCPUs (AMD EPYC)."]}}